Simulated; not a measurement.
{"property": "energy of a planar fault", "host": "SiC", "host_structure": "zinc-blende", "fault": "antiphase boundary on (1 1 0)", "condition": "−2% of biaxial strain", "series": ["The antiphase boundary on (1 1 0) in zinc-blende SiC, by biaxial strain"], "definition": "The energy is the excess over the perfect crystal, for each unit of the fault's area. The two elements change places across the boundary, so that as built like atoms bond, as many of each. As it relaxed, its two sides moved 0.4 Å sideways from the ideal structure's. The strain lies in the fault's plane, and the crystal is free along the normal.", "method": "r²SCAN, with plane waves and PAW, in a periodic cell of 76 atoms with no vacuum, and two boundaries in its 59 Å. Its structure was searched for in the unstrained neutral crystal. The learned potential PET-MAD relaxed 4 shaken starts, and 4 in cells doubled in the plane. r²SCAN relaxed the ideal structure, the potential's lowest and a shake of the best, with the atoms and the cell's third vector free. No atom was added or removed. The best was then shaken and relaxed again with the biaxial strain, so a quite different form that this favours would be missed. The plane waves faded out smoothly about a cutoff of 390 eV, with Gaussian smearing of 0.01 eV, and energies are taken to zero width. It was relaxed on 9×6×1 k-points, and its energy is on 15×11×1. The DFT code's search for lower electronic states ran on each final structure, and included magnetic ones. HSE06, PBEsol and LDA repeated it as single points on r²SCAN's structures, at 390, 390 and 390 eV. The structures were scaled by 1.000 for PBEsol and 0.994 for LDA, which brings the pure host to that functional's own volume. HSE06 took the coarser mesh, and its energies add r²SCAN's change from that to the finer one. TASK gave band edges alone. There is no spin–orbit coupling, and no vibration or temperature. Neighbours are listed out to 2.30 Å, or to 1.22 times the nearest one's distance if that is more.", "known_errors": "Boundaries of this sort haven't been checked against measurements. Cells half as long again moved 14 faults' energies by 1.2 mJ/m² (0.5%) on average, and at most by 9 (2.5%). A search with about three times the starts changed none of 19 boundaries drawn at random. The effect of strain or of carriers hasn't been checked against measurements.", "fault_energy_mJ_per_m2": {"r2SCAN": 2439, "HSE06": 2346, "PBEsol": 2159, "LDA": 2227}, "agreement": "The methods agree on the sign. They span 280, or 12% of their mean size.", "band_edges": {"about": "These are one-electron levels of the repeated cell, with no exciton. Each shift is from the perfect crystal's edge, aligned by the atoms' potentials midway between faults, and a narrowing over the gap means that the bands overlap. r²SCAN looked for the edges at the crystal's valleys and along lines of the plane's zone, and the other functionals took its best k-points, which are in the cell's first two reciprocal vectors. A share is a level's within 4 Å of a fault's middle, where 32% of the atoms lie. A level that the fault binds weakly or repels depends on the faults' spacing. A shift away from the gap comes from the repetition, and a lone fault has none. Against 12 measured falls of an exciton's energy at stacking faults, HSE06's narrowing had a median error of 23% (0.03 eV). It was within 15% for six of seven faults in 4H-SiC and 78% too large for the (4,1) fault, and 31 to 52% too small in GaN, ZnO and GaAs. Other boundaries' levels weren't checked. Cells half as long again moved five narrowings by 0.02 eV (14%) on average, and more than doubled 3C-SiC's, which is polar.", "HSE06": {"perfect_gap_eV": 1.98, "narrowing_eV": 0.645, "last_filled_level": {"shift_eV": 0.688, "share_near_a_fault": 0.9, "k_in_the_plane": [0.0, 0.0]}, "first_empty_level": {"shift_eV": 0.043, "share_near_a_fault": 0.23, "k_in_the_plane": [0.0, 0.0]}}, "r2SCAN": {"perfect_gap_eV": 1.468, "narrowing_eV": 0.639, "last_filled_level": {"shift_eV": 0.679, "share_near_a_fault": 0.9, "k_in_the_plane": [0.0, 0.0]}, "first_empty_level": {"shift_eV": 0.04, "share_near_a_fault": 0.24, "k_in_the_plane": [0.0, 0.0]}}, "TASK": {"perfect_gap_eV": 1.716, "narrowing_eV": 0.753, "last_filled_level": {"shift_eV": 0.794, "share_near_a_fault": 0.92, "k_in_the_plane": [0.0, 0.0]}, "first_empty_level": {"shift_eV": 0.041, "share_near_a_fault": 0.24, "k_in_the_plane": [0.0, 0.0]}}, "agreement_on_the_narrowing": "The methods agree on the sign. They span 0.114, or 17% of their mean size."}, "at_the_fault_r2SCAN": {"energy_for_each_cell_of_the_plane_meV": 1962.3, "area_of_that_cell_ang2": 12.89, "on_the_coarser_mesh_mJ_per_m2": 2439, "expansion_along_the_normal_ang": 0.1, "nearest_inequivalent_atoms": [{"element": "C", "height_ang": -5.48, "neighbours_ang": "2 Si at 1.855, 2 Si at 1.869"}, {"element": "Si", "height_ang": -5.47, "neighbours_ang": "2 C at 1.855, 1 C at 1.879, 1 C at 1.887"}, {"element": "Si", "height_ang": -3.94, "neighbours_ang": "3 C at 1.855, 1 C at 1.869"}, {"element": "C", "height_ang": -3.9, "neighbours_ang": "2 Si at 1.855, 2 Si at 1.889"}, {"element": "C", "height_ang": -2.42, "neighbours_ang": "4 Si at 1.855"}, {"element": "Si", "height_ang": -2.34, "neighbours_ang": "2 C at 1.854, 1 C at 1.890, 1 C at 1.918"}, {"element": "Si", "height_ang": -0.88, "neighbours_ang": "1 C at 1.856, 2 C at 1.864, 1 Si at 2.280"}, {"element": "C", "height_ang": -0.75, "neighbours_ang": "1 C at 1.631, 2 Si at 1.864, 1 Si at 1.918"}]}, "perfect_crystal_r2SCAN": {"space_group": "F-43m (216)", "unstrained_cell_to_which_the_indices_refer": {"a_ang": 4.356, "b_ang": 4.356, "c_ang": 4.356, "alpha": 90.0, "beta": 90.0, "gamma": 90.0}, "bulk_modulus_at_fixed_shape_and_sites_GPa": 227, "unstrained_gap_eV": 1.72, "stress_xx_yy_zz_GPa_tension_positive": [-14.4, -10.6, 0.0], "atoms": [{"element": "Si", "neighbours_ang": "2 C at 1.856, 2 C at 1.875", "bader_charge_e": 2.92}, {"element": "C", "neighbours_ang": "2 Si at 1.856, 2 Si at 1.875", "bader_charge_e": -2.92}]}, "structure_r2SCAN": {"space_group": "Pmma (51)", "cell_ang": [[3.019, 0.0, 0.0], [0.0, 4.269, 0.0], [0.0, 0.0, 59.093]], "atoms_ang": ["Si 1.510 2.344 0.675", "C 0.000 3.423 0.675", "Si 0.000 0.209 2.225", "C 1.510 1.289 2.224", "Si 1.510 2.344 3.773", "C 0.000 3.423 3.776", "Si 0.000 0.210 5.327", "C 1.510 1.289 5.322", "Si 1.510 2.343 6.870", "C 0.000 3.423 6.879", "Si 0.000 0.210 8.433", "C 1.510 1.289 8.414", "Si 1.510 2.344 9.957", "C 0.000 3.421 9.994", "Si 0.000 0.212 11.559", "C 1.510 1.285 11.481", "Si 1.510 2.326 13.018", "C 0.000 3.411 13.150", "C 0.000 -0.208 14.646", "Si 1.510 0.878 14.779", "C 1.510 1.919 16.316", "Si 0.000 2.992 16.237", "C 0.000 -0.217 17.802", "Si 1.510 0.860 17.839", "C 1.510 1.915 19.382", "Si 0.000 2.993 19.364", "C 0.000 -0.219 20.917", "Si 1.510 0.860 20.926", "C 1.510 1.915 22.474", "Si 0.000 2.994 22.470", "C 0.000 -0.219 24.020", "Si 1.510 0.860 24.023", "C 1.510 1.915 25.572", "Si 0.000 2.994 25.571", "C 0.000 -0.219 27.121", "Si 1.510 0.860 27.122", "C 1.510 1.915 28.671", "Si 0.000 2.994 28.671", "C 0.000 -0.219 30.221", "Si 1.510 0.860 30.221", "C 1.510 1.915 31.770", "Si 0.000 2.994 31.772", "C 0.000 -0.219 33.322", "Si 1.510 0.860 33.320", "C 1.510 1.915 34.868", "Si 0.000 2.994 34.873", "C 0.000 -0.219 36.426", "Si 1.510 0.860 36.416", "C 1.510 1.915 37.961", "Si 0.000 2.993 37.979", "C 0.000 -0.217 39.541", "Si 1.510 0.860 39.503", "C 1.510 1.919 41.027", "Si 0.000 2.992 41.105", "C 0.000 -0.208 42.697", "Si 1.510 0.878 42.564", "Si 1.510 2.326 44.325", "C 0.000 3.411 44.192", "Si 0.000 0.212 45.784", "C 1.510 1.285 45.862", "Si 1.510 2.344 47.385", "C 0.000 3.421 47.348", "Si 0.000 0.210 48.910", "C 1.510 1.289 48.928", "Si 1.510 2.343 50.472", "C 0.000 3.423 50.463", "Si 0.000 0.210 52.016", "C 1.510 1.289 52.021", "Si 1.510 2.344 53.569", "C 0.000 3.423 53.567", "Si 0.000 0.209 55.117", "C 1.510 1.289 55.119", "Si 1.510 2.344 56.668", "C 0.000 3.423 56.667", "Si 0.000 0.209 58.218", "C 1.510 1.289 58.218"]}, "run_times": ["r²SCAN relaxation of the perfect crystal, in the DFT code (2 atoms): 8 s on 8 vCPUs (AMD EPYC).", "a search of a boundary's structures on the learned potential PET-MAD (76 atoms): 56 s on 16 vCPUs (AMD EPYC).", "r²SCAN relaxation of a fault, with single points of it and of the perfect crystal, in the DFT code (76 atoms): 662 s on 16 vCPUs (AMD EPYC).", "r²SCAN relaxation of a fault under its strain or carriers, with single points of it and of the perfect crystal, in the DFT code (76 atoms): 596 s on 16 vCPUs (AMD EPYC).", "HSE06 single points on r²SCAN's structures, in the DFT code (76 atoms): 246 s on 32 vCPUs (AMD EPYC).", "PBEsol search for the perfect crystal's volume, in the DFT code (2 atoms): 3 s on 8 vCPUs (AMD EPYC).", "PBEsol single points on r²SCAN's structures, in the DFT code, 2 runs (76 atoms): 46 to 138 s each on 16 vCPUs (Intel Xeon).", "LDA search for the perfect crystal's volume, in the DFT code (2 atoms): 4 s on 8 vCPUs (AMD EPYC).", "LDA single points on r²SCAN's structures, in the DFT code, 2 runs (76 atoms): 48 to 102 s each on 16 vCPUs (Intel Xeon, Intel Xeon 6975P-C).", "TASK single points on r²SCAN's structures, in the DFT code, 2 runs (76 atoms): 117 to 140 s each on 16 vCPUs (AMD EPYC, AMD EPYC 9755)."]}